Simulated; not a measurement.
{"material": "amorphous Al₀.₈Ge₀.₂O₁.₆ on GaN", "family": "amorphous insulators on GaN and silicon carbide", "design": {"channel": "GaN", "host": "Al", "guest": "Ge", "share": 0.2, "nitrogen": 0}, "what": "one periodic stack of amorphous Al₀.₈Ge₀.₂O₁.₆ and GaN(0001), with two interfaces", "formula": "Al40Ga120Ge10H18N120O89", "method": "Quenched from the melt with the learned potential PET-MAD, and partly relaxed in r²SCAN with the channel's inner planes held. The barriers use this stack's line-up, HSE06 edges for the channel, and dielectric-dependent PBE0 edges for the vibrating glass. The channel is two mirrored halves, whose backs are capped with hydrogen and face each other across a gap.", "check_against_measurements": {"summary": "Barriers for holes were compared with 18 photoemission values from three groups, mostly of simple oxides on GaN. A change of insulator within one group's values was 0.63 eV off, against 1.03 eV for predicting no change, but among the metal oxides alone it was hardly better than predicting no change. Barriers for electrons failed the same check (1.6 eV off, no better than no change), and oxynitrides, the interface's own dipole and the other properties are unchecked.", "properties": {"barrier for holes": {"bar": "missed, with an error in a change of 0.63 eV, where 0.5 was allowed and predicting no change gives 1.03", "least_change_taken_as_resolved": "0.65 eV"}}, "failed": {"barrier for electrons": "an error in a change of 1.63 eV, against a bar of 0.50 and 1.60 for predicting no change"}}, "known_limit": "Against 12 measured cases on GaN and SiC, ten of this method's conduction edges were within about 0.8 eV, as often high as low. MgO's was about 3 eV too low, and that of an oxide of Al and Ti 1.5 eV too high. So a change in the barrier for electrons between insulators was no better than predicting none.", "caveats": ["By our own rule, a cell is partly crystallised if its cations' strongest Bragg peak is over half a perfect crystal's. Glassy ones have 0.15 to 0.4 of it, and some lie between.", "The hybrid's gaps of these glasses can miss those of real films by about 2 eV either way. Silica's is 9.9 eV against a measured 8.9 (Afanas'ev and Stesmans, 2000), and MgO's barriers on GaN are 2.3 eV for holes and 0.1 for electrons, against a measured 1.2 and 2.8 (Supardan and colleagues, 2019)."], "against_photoemission": "This very pair wasn't compared. In the check's Al₂O₃ on GaN, the insulator's conduction edge over the channel's valence edge is 0.13 eV above the median of 3 series of measurements (whose values span 0.8 eV), and the barrier for holes is within 0.1 eV of the median of 2 series of measurements (whose values span 0.8 eV). This design may miss by another amount.", "quench_ps": 13.8, "partly_crystallised": false, "strongest_bragg_peak_of_the_cations": 0.21, "barriers_ev": {"electrons": 2.33, "holes": 1.312}, "r2scan_gap_at_one_k_point_ev": 1.045, "largest_force_left_ev_angstrom": 0.108, "structure_from_learned_potential": {"lattice_angstrom": [[9.567, 5.524, 0.0], [-9.567, 5.524, 0.0], [0.0, 0.0, 46.288]], "sites_fractional": [["Ga", 0.9984, 0.4941, 0.6077], ["Ga", 0.1613, 0.8206, 0.6069], ["Ga", 0.0025, 0.999, 0.6058], ["Ga", 0.1724, 0.3333, 0.6014], ["Ga", 0.3335, 0.6651, 0.6041], ["Ga", 0.3322, 0.1626, 0.6077], ["Ga", 0.5061, 0.5031, 0.6051], ["Ga", 0.6678, 0.8303, 0.6064], ["Ga", 0.5038, 0.9987, 0.6081], ["Ga", 0.6692, 0.3319, 0.6055], ["Ga", 0.8379, 0.6686, 0.6071], ["Ga", 0.8307, 0.1595, 0.6042], ["N", 0.164, 0.6582, 0.5918], ["N", 0.3318, 0.993, 0.5949], ["N", 0.1686, 0.1635, 0.5912], ["N", 0.3378, 0.5016, 0.5905], ["N", 0.5014, 0.8312, 0.5926], ["N", 0.4999, 0.3304, 0.5934], ["N", 0.673, 0.668, 0.5918], ["N", 0.8347, 0.9954, 0.5919], ["N", 0.6669, 0.1647, 0.5916], ["N", 0.8386, 0.5023, 0.593], ["N", 0.0037, 0.8337, 0.5924], ["N", 0.9995, 0.3299, 0.5928], ["Ga", 0.1659, 0.6655, 0.5498], ["Ga", 0.3332, 0.9988, 0.5513], ["Ga", 0.167, 0.1651, 0.5495], ["Ga", 0.3348, 0.5011, 0.5489], ["Ga", 0.5008, 0.8337, 0.5503], ["Ga", 0.4996, 0.3327, 0.5505], ["Ga", 0.668, 0.6674, 0.55], ["Ga", 0.8336, 0.9989, 0.5498], ["Ga", 0.666, 0.1661, 0.5498], ["Ga", 0.8346, 0.5011, 0.5504], ["Ga", 0.0004, 0.8332, 0.5503], ["Ga", 0.9993, 0.3335, 0.5498], ["N", 0.0, 0.5, 0.5362], ["N", 0.1667, 0.8333, 0.5362], ["N", 0.0, 0.0, 0.5362], ["N", 0.1667, 0.3333, 0.5362], ["N", 0.3333, 0.6667, 0.5362], ["N", 0.3333, 0.1667, 0.5362], ["N", 0.5, 0.5, 0.5362], ["N", 0.6667, 0.8333, 0.5362], ["N", 0.5, 0.0, 0.5362], ["N", 0.6667, 0.3333, 0.5362], ["N", 0.8333, 0.6667, 0.5362], ["N", 0.8333, 0.1667, 0.5362], ["Ga", 0.0, 0.5, 0.4939], ["Ga", 0.1667, 0.8333, 0.4939], ["Ga", 0.0, 0.0, 0.4939], ["Ga", 0.1667, 0.3333, 0.4939], ["Ga", 0.3333, 0.6667, 0.4939], ["Ga", 0.3333, 0.1667, 0.4939], ["Ga", 0.5, 0.5, 0.4939], ["Ga", 0.6667, 0.8333, 0.4939], ["Ga", 0.5, 0.0, 0.4939], ["Ga", 0.6667, 0.3333, 0.4939], ["Ga", 0.8333, 0.6667, 0.4939], ["Ga", 0.8333, 0.1667, 0.4939], ["N", 0.1667, 0.6667, 0.4801], ["N", 0.3333, 1.0, 0.4801], ["N", 0.1667, 0.1667, 0.4801], ["N", 0.3333, 0.5, 0.4801], ["N", 0.5, 0.8333, 0.4801], ["N", 0.5, 0.3333, 0.4801], ["N", 0.6667, 0.6667, 0.4801], ["N", 0.8333, 1.0, 0.4801], ["N", 0.6667, 0.1667, 0.4801], ["N", 0.8333, 0.5, 0.4801], ["N", 0.0, 0.8333, 0.4801], ["N", 1.0, 0.3333, 0.4801], ["Ga", 0.1667, 0.6667, 0.4378], ["Ga", 0.3333, 1.0, 0.4378], ["Ga", 0.1667, 0.1667, 0.4378], ["Ga", 0.3333, 0.5, 0.4378], ["Ga", 0.5, 0.8333, 0.4378], ["Ga", 0.5, 0.3333, 0.4378], ["Ga", 0.6667, 0.6667, 0.4378], ["Ga", 0.8333, 1.0, 0.4378], ["Ga", 0.6667, 0.1667, 0.4378], ["Ga", 0.8333, 0.5, 0.4378], ["Ga", 0.0, 0.8333, 0.4378], ["Ga", 1.0, 0.3333, 0.4378], ["N", 0.0, 0.5, 0.424], ["N", 0.1667, 0.8333, 0.424], ["N", 0.0, 0.0, 0.424], ["N", 0.1667, 0.3333, 0.424], ["N", 0.3333, 0.6667, 0.424], ["N", 0.3333, 0.1667, 0.424], ["N", 0.5, 0.5, 0.424], ["N", 0.6667, 0.8333, 0.424], ["N", 0.5, 0.0, 0.424], ["N", 0.6667, 0.3333, 0.424], ["N", 0.8333, 0.6667, 0.424], ["N", 0.8333, 0.1667, 0.424], ["Ga", 0.0, 0.5, 0.3817], ["Ga", 0.1667, 0.8333, 0.3817], ["Ga", 0.0, 0.0, 0.3817], ["Ga", 0.1667, 0.3333, 0.3817], ["Ga", 0.3333, 0.6667, 0.3817], ["Ga", 0.3333, 0.1667, 0.3817], ["Ga", 0.5, 0.5, 0.3817], ["Ga", 0.6667, 0.8333, 0.3817], ["Ga", 0.5, 0.0, 0.3817], ["Ga", 0.6667, 0.3333, 0.3817], ["Ga", 0.8333, 0.6667, 0.3817], ["Ga", 0.8333, 0.1667, 0.3817], ["N", 0.1667, 0.6667, 0.3679], ["N", 0.3333, 1.0, 0.3679], ["N", 0.1667, 0.1667, 0.3679], ["N", 0.3333, 0.5, 0.3679], ["N", 0.5, 0.8333, 0.3679], ["N", 0.5, 0.3333, 0.3679], ["N", 0.6667, 0.6667, 0.3679], ["N", 0.8333, 1.0, 0.3679], ["N", 0.6667, 0.1667, 0.3679], ["N", 0.8333, 0.5, 0.3679], ["N", 0.0, 0.8333, 0.3679], ["N", 1.0, 0.3333, 0.3679], ["H", 0.3333, 1.0, 0.3458], ["H", 0.1667, 0.1667, 0.3458], ["H", 0.3333, 0.5, 0.3458], ["H", 0.5, 0.8333, 0.3458], ["H", 0.6667, 0.6667, 0.3458], ["H", 0.6667, 0.1667, 0.3458], ["H", 0.8333, 0.5, 0.3458], ["H", 0.0, 0.8333, 0.3458], ["H", 1.0, 0.3333, 0.3458], ["Ga", 0.0009, 0.5, 0.0012], ["Ga", 0.1624, 0.8329, 0.0008], ["Ga", 0.0048, 0.0024, 0.0022], ["Ga", 0.1677, 0.3348, 0.9977], ["Ga", 0.3336, 0.6704, 0.0012], ["Ga", 0.3416, 0.1711, 0.9995], ["Ga", 0.4996, 0.5001, 0.0002], ["Ga", 0.6676, 0.8324, 0.9987], ["Ga", 0.5035, 0.0046, 0.0012], ["Ga", 0.6769, 0.3367, 0.0012], ["Ga", 0.8327, 0.6705, 0.9983], ["Ga", 0.8355, 0.1701, 0.9987], ["N", 0.1667, 0.6687, 0.0146], ["N", 0.3325, 0.9997, 0.013], ["N", 0.1744, 0.1708, 0.0136], ["N", 0.3321, 0.5017, 0.0131], ["N", 0.5036, 0.836, 0.0136], ["N", 0.5072, 0.3367, 0.014], ["N", 0.6661, 0.6674, 0.0133], ["N", 0.8333, 0.0004, 0.0127], ["N", 0.6704, 0.1664, 0.0151], ["N", 0.8375, 0.5081, 0.0136], ["N", 0.9979, 0.8332, 0.0146], ["N", 0.002, 0.3338, 0.014], ["Ga", 0.1665, 0.6668, 0.0564], ["Ga", 0.333, 0.0002, 0.0559], ["Ga", 0.1684, 0.1681, 0.0558], ["Ga", 0.3325, 0.4995, 0.0557], ["Ga", 0.501, 0.8338, 0.056], ["Ga", 0.5011, 0.3339, 0.0561], ["Ga", 0.667, 0.667, 0.0557], ["Ga", 0.8326, 0.0002, 0.0555], ["Ga", 0.6678, 0.1667, 0.0566], ["Ga", 0.834, 0.5017, 0.056], ["Ga", 0.9993, 0.8327, 0.0564], ["Ga", 0.0004, 0.333, 0.0558], ["N", 0.0, 0.5, 0.0699], ["N", 0.1667, 0.8333, 0.0699], ["N", 0.0, 0.0, 0.0699], ["N", 0.1667, 0.3333, 0.0699], ["N", 0.3333, 0.6667, 0.0699], ["N", 0.3333, 0.1667, 0.0699], ["N", 0.5, 0.5, 0.0699], ["N", 0.6667, 0.8333, 0.0699], ["N", 0.5, 0.0, 0.0699], ["N", 0.6667, 0.3333, 0.0699], ["N", 0.8333, 0.6667, 0.0699], ["N", 0.8333, 0.1667, 0.0699], ["Ga", 0.0, 0.5, 0.1122], ["Ga", 0.1667, 0.8333, 0.1122], ["Ga", 0.0, 0.0, 0.1122], ["Ga", 0.1667, 0.3333, 0.1122], ["Ga", 0.3333, 0.6667, 0.1122], ["Ga", 0.3333, 0.1667, 0.1122], ["Ga", 0.5, 0.5, 0.1122], ["Ga", 0.6667, 0.8333, 0.1122], ["Ga", 0.5, 0.0, 0.1122], ["Ga", 0.6667, 0.3333, 0.1122], ["Ga", 0.8333, 0.6667, 0.1122], ["Ga", 0.8333, 0.1667, 0.1122], ["N", 0.1667, 0.6667, 0.126], ["N", 0.3333, 1.0, 0.126], ["N", 0.1667, 0.1667, 0.126], ["N", 0.3333, 0.5, 0.126], ["N", 0.5, 0.8333, 0.126], ["N", 0.5, 0.3333, 0.126], ["N", 0.6667, 0.6667, 0.126], ["N", 0.8333, 1.0, 0.126], ["N", 0.6667, 0.1667, 0.126], ["N", 0.8333, 0.5, 0.126], ["N", 0.0, 0.8333, 0.126], ["N", 1.0, 0.3333, 0.126], ["Ga", 0.1667, 0.6667, 0.1683], ["Ga", 0.3333, 1.0, 0.1683], ["Ga", 0.1667, 0.1667, 0.1683], ["Ga", 0.3333, 0.5, 0.1683], ["Ga", 0.5, 0.8333, 0.1683], ["Ga", 0.5, 0.3333, 0.1683], ["Ga", 0.6667, 0.6667, 0.1683], ["Ga", 0.8333, 1.0, 0.1683], ["Ga", 0.6667, 0.1667, 0.1683], ["Ga", 0.8333, 0.5, 0.1683], ["Ga", 0.0, 0.8333, 0.1683], ["Ga", 1.0, 0.3333, 0.1683], ["N", 0.0, 0.5, 0.1822], ["N", 0.1667, 0.8333, 0.1822], ["N", 0.0, 0.0, 0.1822], ["N", 0.1667, 0.3333, 0.1822], ["N", 0.3333, 0.6667, 0.1822], ["N", 0.3333, 0.1667, 0.1822], ["N", 0.5, 0.5, 0.1822], ["N", 0.6667, 0.8333, 0.1822], ["N", 0.5, 0.0, 0.1822], ["N", 0.6667, 0.3333, 0.1822], ["N", 0.8333, 0.6667, 0.1822], ["N", 0.8333, 0.1667, 0.1822], ["Ga", 0.0, 0.5, 0.2244], ["Ga", 0.1667, 0.8333, 0.2244], ["Ga", 0.0, 0.0, 0.2244], ["Ga", 0.1667, 0.3333, 0.2244], ["Ga", 0.3333, 0.6667, 0.2244], ["Ga", 0.3333, 0.1667, 0.2244], ["Ga", 0.5, 0.5, 0.2244], ["Ga", 0.6667, 0.8333, 0.2244], ["Ga", 0.5, 0.0, 0.2244], ["Ga", 0.6667, 0.3333, 0.2244], ["Ga", 0.8333, 0.6667, 0.2244], ["Ga", 0.8333, 0.1667, 0.2244], ["N", 0.1667, 0.6667, 0.2383], ["N", 0.3333, 1.0, 0.2383], ["N", 0.1667, 0.1667, 0.2383], ["N", 0.3333, 0.5, 0.2383], ["N", 0.5, 0.8333, 0.2383], ["N", 0.5, 0.3333, 0.2383], ["N", 0.6667, 0.6667, 0.2383], ["N", 0.8333, 1.0, 0.2383], ["N", 0.6667, 0.1667, 0.2383], ["N", 0.8333, 0.5, 0.2383], ["N", 0.0, 0.8333, 0.2383], ["N", 1.0, 0.3333, 0.2383], ["H", 0.3333, 1.0, 0.2603], ["H", 0.1667, 0.1667, 0.2603], ["H", 0.3333, 0.5, 0.2603], ["H", 0.5, 0.8333, 0.2603], ["H", 0.6667, 0.6667, 0.2603], ["H", 0.6667, 0.1667, 0.2603], ["H", 0.8333, 0.5, 0.2603], ["H", 0.0, 0.8333, 0.2603], ["H", 1.0, 0.3333, 0.2603], ["O", 0.7536, 0.5768, 0.8585], ["O", 0.4844, 0.3853, 0.7276], ["O", 0.7867, 0.1947, 0.7867], ["O", 0.2095, 0.1827, 0.7502], ["Al", 0.3491, 0.6611, 0.8258], ["O", 0.6284, 0.6287, 0.6953], ["Al", 0.3265, 0.0954, 0.6839], ["O", 0.016, 0.5046, 0.9613], ["O", 0.1206, 0.9267, 0.911], ["O", 0.8727, 0.8449, 0.6906], ["O", 0.3139, 0.8056, 0.8089], ["O", 0.4449, 0.6555, 0.7315], ["Al", 0.7053, 0.1565, 0.8209], ["Al", 0.6559, 0.8609, 0.7996], ["O", 0.3295, 0.5424, 0.8983], ["Al", 0.7169, 0.7309, 0.6666], ["O", 0.72, 0.3608, 0.6429], ["Al", 0.2008, 0.8487, 0.7172], ["O", 0.4779, 0.8374, 0.9108], ["O", 0.6798, 0.8488, 0.647], ["O", 0.6332, 0.8116, 0.9574], ["O", 0.3277, 0.7173, 0.9622], ["O", 0.1719, 0.6708, 0.9103], ["O", 0.6315, 0.2685, 0.821], ["Al", 0.475, 0.5439, 0.8804], ["O", 0.2181, 0.6005, 0.7617], ["O", 0.4371, 0.0946, 0.9057], ["Al", 0.5615, 0.1862, 0.9431], ["O", 0.506, 0.2056, 0.6875], ["O", 0.8311, 0.1374, 0.6444], ["Al", 0.659, 0.9855, 0.6644], ["Al", 0.7116, 0.4874, 0.8984], ["O", 0.4698, 0.3836, 0.8673], ["O", 0.2199, 0.1808, 0.6957], ["Ge", 0.1546, 0.1813, 0.6611], ["Al", 0.0008, 0.8537, 0.9422], ["O", 0.3079, 0.1638, 0.6474], ["O", 0.2761, 0.9447, 0.853], ["O", 0.8769, 0.1887, 0.9591], ["O", 0.8672, 0.5005, 0.9134], ["O", 0.0307, 0.0139, 0.6462], ["O", 0.314, 0.2534, 0.8233], ["O", 0.0206, 0.3785, 0.9138], ["O", 0.3221, 0.0389, 0.7217], ["O", 0.8701, 0.8582, 0.9158], ["Al", 0.0125, 0.8193, 0.6683], ["Al", 0.1574, 0.6366, 0.6638], ["O", 0.7025, 0.7373, 0.8163], ["O", 0.3227, 0.4925, 0.6926], ["Al", 0.1197, 0.932, 0.8349], ["O", 0.3708, 0.7602, 0.8577], ["O", 0.7009, 0.1922, 0.9182], ["O", 0.5949, 0.4624, 0.8086], ["O", 0.7795, 0.2335, 0.6894], ["Al", 0.8685, 0.3409, 0.9394], ["Ge", 0.4313, 0.3499, 0.9392], ["Al", 0.4753, 0.5322, 0.7128], ["O", 0.8461, 0.7135, 0.646], ["O", 0.2092, 0.6763, 0.7009], ["O", 0.7515, 0.4583, 0.6993], ["O", 0.171, 0.3943, 0.7376], ["Al", 0.3357, 0.7046, 0.8938], ["Al", 0.3469, 0.5099, 0.6559], ["O", 0.4907, 0.4988, 0.9606], ["O", 0.5926, 0.9674, 0.8154], ["Ge", 0.5415, 0.8429, 0.7319], ["Al", 0.1556, 0.6684, 0.9484], ["Al", 0.2465, 0.2031, 0.7888], ["Al", 0.2563, 0.5702, 0.7235], ["Al", 0.8585, 0.9788, 0.7568], ["O", 0.4446, 0.5758, 0.8437], ["O", 0.1902, 0.5013, 0.8152], ["O", 0.5792, 0.0679, 0.8574], ["Al", 0.6279, 0.4065, 0.8431], ["O", 0.6254, 0.6039, 0.9056], ["O", 0.5335, 0.0054, 0.6464], ["O", 0.0134, 0.0031, 0.9621], ["O", 0.2138, 0.3427, 0.641], ["O", 0.1949, 0.9195, 0.6794], ["Al", 0.3677, 0.1937, 0.7404], ["O", 0.4111, 0.2015, 0.7768], ["O", 0.1021, 0.2631, 0.7906], ["O", 0.9424, 0.8738, 0.7523], ["O", 0.8312, 0.7095, 0.9587], ["O", 0.0315, 0.1434, 0.9094], ["O", 0.1616, 0.3023, 0.9588], ["Al", 0.2713, 0.009, 0.8891], ["Al", 0.0173, 0.5203, 0.8956], ["Al", 0.5186, 0.5714, 0.8083], ["O", 0.6157, 0.9193, 0.6994], ["O", 0.7549, 0.6215, 0.7445], ["O", 0.5812, 0.3564, 0.924], ["Al", 0.8373, 0.7336, 0.8367], ["O", 0.3712, 0.4451, 0.7827], ["O", 0.6739, 0.3392, 0.8741], ["Al", 0.1105, 0.2186, 0.7241], ["O", 0.0419, 0.5109, 0.8601], ["O", 0.9055, 0.2308, 0.8347], ["O", 0.1474, 0.0163, 0.8], ["O", 0.5185, 0.0138, 0.9608], ["Al", 0.4259, 0.9199, 0.8382], ["O", 0.9651, 0.8901, 0.8574], ["O", 0.0089, 0.7346, 0.7064], ["O", 0.1562, 0.8153, 0.7573], ["O", 0.5107, 0.5526, 0.6429], ["O", 0.297, 0.6332, 0.6444], ["O", 0.309, 0.3123, 0.9125], ["O", 0.479, 0.7067, 0.7974], ["Ge", 0.6746, 0.3067, 0.6779], ["Ge", 0.6021, 0.1686, 0.8872], ["Al", 0.0647, 0.3875, 0.8429], ["O", 0.0157, 0.456, 0.6519], ["Al", 0.0087, 0.1503, 0.9467], ["O", 0.8548, 0.9933, 0.7948], ["Al", 0.1652, 0.3464, 0.9064], ["O", 0.1163, 0.7987, 0.961], ["O", 0.0913, 0.7293, 0.6436], ["O", 0.4077, 0.8688, 0.7441], ["Al", 0.7142, 0.7345, 0.934], ["Ge", 0.6714, 0.4485, 0.7321], ["O", 0.0465, 0.242, 0.6837], ["O", 0.9393, 0.1123, 0.7339], ["Ge", 0.213, 0.4445, 0.7782], ["O", 0.7167, 0.3107, 0.964], ["Al", 0.922, 0.1756, 0.7988], ["Al", 0.0523, 0.8597, 0.7797], ["Ge", 0.288, 0.2747, 0.858], ["Al", 0.2859, 0.7786, 0.7722], ["Ge", 0.9276, 0.2823, 0.6682], ["Al", 0.0088, 0.9848, 0.8921], ["O", 0.4043, 0.197, 0.9603], ["O", 0.1938, 0.1016, 0.8715], ["O", 0.9869, 0.7704, 0.8134], ["O", 0.1663, 0.3317, 0.8657], ["Al", 0.497, 0.8519, 0.9469], ["O", 0.6727, 0.8749, 0.7573], ["Al", 0.5786, 0.3143, 0.7893], ["Ge", 0.8752, 0.7546, 0.7222], ["O", 0.6777, 0.3454, 0.7582]]}, "structure_after_r2scan": {"lattice_angstrom": [[9.567, 5.524, 0.0], [-9.567, 5.524, 0.0], [0.0, 0.0, 46.288]], "sites_fractional": [["Ga", 0.9967, 0.4934, 0.6079], ["Ga", 0.1592, 0.82, 0.6072], ["Ga", 0.0003, 0.9982, 0.606], ["Ga", 0.1696, 0.3318, 0.6014], ["Ga", 0.3315, 0.6643, 0.6042], ["Ga", 0.3297, 0.1619, 0.608], ["Ga", 0.5028, 0.501, 0.6051], ["Ga", 0.6656, 0.829, 0.6065], ["Ga", 0.5013, 0.9976, 0.6082], ["Ga", 0.6674, 0.3312, 0.6056], ["Ga", 0.8356, 0.6679, 0.6075], ["Ga", 0.8281, 0.1585, 0.6045], ["N", 0.1621, 0.6579, 0.5918], ["N", 0.3295, 0.9926, 0.5949], ["N", 0.1666, 0.1627, 0.5912], ["N", 0.3348, 0.5003, 0.5903], ["N", 0.4995, 0.8302, 0.5926], ["N", 0.4978, 0.329, 0.5933], ["N", 0.6706, 0.6666, 0.5919], ["N", 0.8327, 0.9948, 0.5919], ["N", 0.6649, 0.1639, 0.5916], ["N", 0.837, 0.5021, 0.593], ["N", 0.0018, 0.8329, 0.5925], ["N", 0.9971, 0.3288, 0.5928], ["Ga", 0.1657, 0.6655, 0.5499], ["Ga", 0.3329, 0.9987, 0.5514], ["Ga", 0.1668, 0.1651, 0.5496], ["Ga", 0.3345, 0.5011, 0.549], ["Ga", 0.5005, 0.8336, 0.5504], ["Ga", 0.4994, 0.3325, 0.5506], ["Ga", 0.668, 0.6673, 0.5502], ["Ga", 0.8334, 0.9988, 0.55], ["Ga", 0.6659, 0.1661, 0.55], ["Ga", 0.8345, 0.5012, 0.5506], ["Ga", 0.0002, 0.8332, 0.5505], ["Ga", 0.9989, 0.3334, 0.55], ["N", 0.0, 0.5, 0.5362], ["N", 0.1667, 0.8333, 0.5362], ["N", 0.0, 0.0, 0.5362], ["N", 0.1667, 0.3333, 0.5362], ["N", 0.3333, 0.6667, 0.5362], ["N", 0.3333, 0.1667, 0.5362], ["N", 0.5, 0.5, 0.5362], ["N", 0.6667, 0.8333, 0.5362], ["N", 0.5, 0.0, 0.5362], ["N", 0.6667, 0.3333, 0.5362], ["N", 0.8333, 0.6667, 0.5362], ["N", 0.8333, 0.1667, 0.5362], ["Ga", 0.0, 0.5, 0.4939], ["Ga", 0.1667, 0.8333, 0.4939], ["Ga", 0.0, 0.0, 0.4939], ["Ga", 0.1667, 0.3333, 0.4939], ["Ga", 0.3333, 0.6667, 0.4939], ["Ga", 0.3333, 0.1667, 0.4939], ["Ga", 0.5, 0.5, 0.4939], ["Ga", 0.6667, 0.8333, 0.4939], ["Ga", 0.5, 0.0, 0.4939], ["Ga", 0.6667, 0.3333, 0.4939], ["Ga", 0.8333, 0.6667, 0.4939], ["Ga", 0.8333, 0.1667, 0.4939], ["N", 0.1667, 0.6667, 0.4801], ["N", 0.3333, 1.0, 0.4801], ["N", 0.1667, 0.1667, 0.4801], ["N", 0.3333, 0.5, 0.4801], ["N", 0.5, 0.8333, 0.4801], ["N", 0.5, 0.3333, 0.4801], ["N", 0.6667, 0.6667, 0.4801], ["N", 0.8333, 1.0, 0.4801], ["N", 0.6667, 0.1667, 0.4801], ["N", 0.8333, 0.5, 0.4801], ["N", 0.0, 0.8333, 0.4801], ["N", 1.0, 0.3333, 0.4801], ["Ga", 0.1667, 0.6667, 0.4378], ["Ga", 0.3333, 1.0, 0.4378], ["Ga", 0.1667, 0.1667, 0.4378], ["Ga", 0.3333, 0.5, 0.4378], ["Ga", 0.5, 0.8333, 0.4378], ["Ga", 0.5, 0.3333, 0.4378], ["Ga", 0.6667, 0.6667, 0.4378], ["Ga", 0.8333, 1.0, 0.4378], ["Ga", 0.6667, 0.1667, 0.4378], ["Ga", 0.8333, 0.5, 0.4378], ["Ga", 0.0, 0.8333, 0.4378], ["Ga", 1.0, 0.3333, 0.4378], ["N", 0.0, 0.5, 0.424], ["N", 0.1667, 0.8333, 0.424], ["N", 0.0, 0.0, 0.424], ["N", 0.1667, 0.3333, 0.424], ["N", 0.3333, 0.6667, 0.424], ["N", 0.3333, 0.1667, 0.424], ["N", 0.5, 0.5, 0.424], ["N", 0.6667, 0.8333, 0.424], ["N", 0.5, 0.0, 0.424], ["N", 0.6667, 0.3333, 0.424], ["N", 0.8333, 0.6667, 0.424], ["N", 0.8333, 0.1667, 0.424], ["Ga", 0.0, 0.5, 0.3817], ["Ga", 0.1667, 0.8333, 0.3817], ["Ga", 0.0, 0.0, 0.3817], ["Ga", 0.1667, 0.3333, 0.3817], ["Ga", 0.3333, 0.6667, 0.3817], ["Ga", 0.3333, 0.1667, 0.3817], ["Ga", 0.5, 0.5, 0.3817], ["Ga", 0.6667, 0.8333, 0.3817], ["Ga", 0.5, 0.0, 0.3817], ["Ga", 0.6667, 0.3333, 0.3817], ["Ga", 0.8333, 0.6667, 0.3817], ["Ga", 0.8333, 0.1667, 0.3817], ["N", 0.1667, 0.6667, 0.3679], ["N", 0.3333, 1.0, 0.3679], ["N", 0.1667, 0.1667, 0.3679], ["N", 0.3333, 0.5, 0.3679], ["N", 0.5, 0.8333, 0.3679], ["N", 0.5, 0.3333, 0.3679], ["N", 0.6667, 0.6667, 0.3679], ["N", 0.8333, 1.0, 0.3679], ["N", 0.6667, 0.1667, 0.3679], ["N", 0.8333, 0.5, 0.3679], ["N", 0.0, 0.8333, 0.3679], ["N", 1.0, 0.3333, 0.3679], ["H", 0.3333, 1.0, 0.3458], ["H", 0.1667, 0.1667, 0.3458], ["H", 0.3333, 0.5, 0.3458], ["H", 0.5, 0.8333, 0.3458], ["H", 0.6667, 0.6667, 0.3458], ["H", 0.6667, 0.1667, 0.3458], ["H", 0.8333, 0.5, 0.3458], ["H", 0.0, 0.8333, 0.3458], ["H", 1.0, 0.3333, 0.3458], ["Ga", 0.0, 0.501, 0.0011], ["Ga", 0.1613, 0.8341, 0.0007], ["Ga", 0.0043, 0.004, 0.0022], ["Ga", 0.167, 0.3359, 0.9981], ["Ga", 0.3324, 0.6716, 0.0011], ["Ga", 0.3407, 0.1725, 0.9994], ["Ga", 0.4985, 0.5008, 0.0002], ["Ga", 0.6663, 0.8333, 0.9987], ["Ga", 0.503, 0.0061, 0.0011], ["Ga", 0.6757, 0.3378, 0.001], ["Ga", 0.8318, 0.6721, 0.9983], ["Ga", 0.835, 0.1714, 0.9987], ["N", 0.1658, 0.67, 0.0146], ["N", 0.3318, 0.0011, 0.013], ["N", 0.174, 0.1719, 0.0138], ["N", 0.3316, 0.5034, 0.0132], ["N", 0.5026, 0.8372, 0.0136], ["N", 0.5065, 0.3377, 0.014], ["N", 0.6651, 0.6684, 0.0133], ["N", 0.8325, 0.0014, 0.0127], ["N", 0.67, 0.1679, 0.0151], ["N", 0.8366, 0.5092, 0.0136], ["N", 0.9973, 0.8346, 0.0147], ["N", 0.0011, 0.335, 0.0142], ["Ga", 0.1663, 0.6669, 0.0564], ["Ga", 0.3329, 0.0003, 0.0557], ["Ga", 0.1685, 0.1682, 0.0558], ["Ga", 0.3324, 0.4997, 0.0556], ["Ga", 0.5009, 0.8339, 0.0559], ["Ga", 0.5011, 0.334, 0.056], ["Ga", 0.6668, 0.667, 0.0556], ["Ga", 0.8324, 0.0003, 0.0554], ["Ga", 0.6678, 0.1668, 0.0564], ["Ga", 0.8339, 0.5018, 0.0558], ["Ga", 0.9991, 0.8328, 0.0563], ["Ga", 0.0003, 0.3331, 0.0558], ["N", 0.0, 0.5, 0.0699], ["N", 0.1667, 0.8333, 0.0699], ["N", 0.0, 0.0, 0.0699], ["N", 0.1667, 0.3333, 0.0699], ["N", 0.3333, 0.6667, 0.0699], ["N", 0.3333, 0.1667, 0.0699], ["N", 0.5, 0.5, 0.0699], ["N", 0.6667, 0.8333, 0.0699], ["N", 0.5, 0.0, 0.0699], ["N", 0.6667, 0.3333, 0.0699], ["N", 0.8333, 0.6667, 0.0699], ["N", 0.8333, 0.1667, 0.0699], ["Ga", 0.0, 0.5, 0.1122], ["Ga", 0.1667, 0.8333, 0.1122], ["Ga", 0.0, 0.0, 0.1122], ["Ga", 0.1667, 0.3333, 0.1122], ["Ga", 0.3333, 0.6667, 0.1122], ["Ga", 0.3333, 0.1667, 0.1122], ["Ga", 0.5, 0.5, 0.1122], ["Ga", 0.6667, 0.8333, 0.1122], ["Ga", 0.5, 0.0, 0.1122], ["Ga", 0.6667, 0.3333, 0.1122], ["Ga", 0.8333, 0.6667, 0.1122], ["Ga", 0.8333, 0.1667, 0.1122], ["N", 0.1667, 0.6667, 0.126], ["N", 0.3333, 1.0, 0.126], ["N", 0.1667, 0.1667, 0.126], ["N", 0.3333, 0.5, 0.126], ["N", 0.5, 0.8333, 0.126], ["N", 0.5, 0.3333, 0.126], ["N", 0.6667, 0.6667, 0.126], ["N", 0.8333, 1.0, 0.126], ["N", 0.6667, 0.1667, 0.126], ["N", 0.8333, 0.5, 0.126], ["N", 0.0, 0.8333, 0.126], ["N", 1.0, 0.3333, 0.126], ["Ga", 0.1667, 0.6667, 0.1683], ["Ga", 0.3333, 1.0, 0.1683], ["Ga", 0.1667, 0.1667, 0.1683], ["Ga", 0.3333, 0.5, 0.1683], ["Ga", 0.5, 0.8333, 0.1683], ["Ga", 0.5, 0.3333, 0.1683], ["Ga", 0.6667, 0.6667, 0.1683], ["Ga", 0.8333, 1.0, 0.1683], ["Ga", 0.6667, 0.1667, 0.1683], ["Ga", 0.8333, 0.5, 0.1683], ["Ga", 0.0, 0.8333, 0.1683], ["Ga", 1.0, 0.3333, 0.1683], ["N", 0.0, 0.5, 0.1822], ["N", 0.1667, 0.8333, 0.1822], ["N", 0.0, 0.0, 0.1822], ["N", 0.1667, 0.3333, 0.1822], ["N", 0.3333, 0.6667, 0.1822], ["N", 0.3333, 0.1667, 0.1822], ["N", 0.5, 0.5, 0.1822], ["N", 0.6667, 0.8333, 0.1822], ["N", 0.5, 0.0, 0.1822], ["N", 0.6667, 0.3333, 0.1822], ["N", 0.8333, 0.6667, 0.1822], ["N", 0.8333, 0.1667, 0.1822], ["Ga", 0.0, 0.5, 0.2244], ["Ga", 0.1667, 0.8333, 0.2244], ["Ga", 0.0, 0.0, 0.2244], ["Ga", 0.1667, 0.3333, 0.2244], ["Ga", 0.3333, 0.6667, 0.2244], ["Ga", 0.3333, 0.1667, 0.2244], ["Ga", 0.5, 0.5, 0.2244], ["Ga", 0.6667, 0.8333, 0.2244], ["Ga", 0.5, 0.0, 0.2244], ["Ga", 0.6667, 0.3333, 0.2244], ["Ga", 0.8333, 0.6667, 0.2244], ["Ga", 0.8333, 0.1667, 0.2244], ["N", 0.1667, 0.6667, 0.2383], ["N", 0.3333, 1.0, 0.2383], ["N", 0.1667, 0.1667, 0.2383], ["N", 0.3333, 0.5, 0.2383], ["N", 0.5, 0.8333, 0.2383], ["N", 0.5, 0.3333, 0.2383], ["N", 0.6667, 0.6667, 0.2383], ["N", 0.8333, 1.0, 0.2383], ["N", 0.6667, 0.1667, 0.2383], ["N", 0.8333, 0.5, 0.2383], ["N", 0.0, 0.8333, 0.2383], ["N", 1.0, 0.3333, 0.2383], ["H", 0.3333, 1.0, 0.2603], ["H", 0.1667, 0.1667, 0.2603], ["H", 0.3333, 0.5, 0.2603], ["H", 0.5, 0.8333, 0.2603], ["H", 0.6667, 0.6667, 0.2603], ["H", 0.6667, 0.1667, 0.2603], ["H", 0.8333, 0.5, 0.2603], ["H", 0.0, 0.8333, 0.2603], ["H", 1.0, 0.3333, 0.2603], ["O", 0.7502, 0.581, 0.8586], ["O", 0.4808, 0.3861, 0.7272], ["O", 0.7804, 0.1964, 0.7862], ["O", 0.2084, 0.1857, 0.7504], ["Al", 0.3472, 0.6643, 0.8257], ["O", 0.6223, 0.6276, 0.6946], ["Al", 0.323, 0.0972, 0.684], ["O", 0.0138, 0.5072, 0.9613], ["O", 0.1182, 0.9319, 0.9113], ["O", 0.8714, 0.8455, 0.6913], ["O", 0.3128, 0.8085, 0.8089], ["O", 0.4422, 0.6562, 0.7307], ["Al", 0.701, 0.1579, 0.8206], ["Al", 0.6539, 0.8632, 0.7996], ["O", 0.3271, 0.5454, 0.8981], ["Al", 0.718, 0.7341, 0.6673], ["O", 0.7201, 0.3597, 0.6429], ["Al", 0.1989, 0.8518, 0.7175], ["O", 0.4739, 0.8393, 0.9109], ["O", 0.6773, 0.8473, 0.6468], ["O", 0.6298, 0.8133, 0.9576], ["O", 0.3245, 0.7199, 0.9623], ["O", 0.1689, 0.6737, 0.9103], ["O", 0.6291, 0.2718, 0.821], ["Al", 0.4735, 0.5485, 0.8801], ["O", 0.2187, 0.6049, 0.7616], ["O", 0.434, 0.0985, 0.9057], ["Al", 0.5589, 0.1888, 0.9427], ["O", 0.503, 0.208, 0.6867], ["O", 0.824, 0.1371, 0.6448], ["Al", 0.6537, 0.9819, 0.6642], ["Al", 0.7082, 0.4906, 0.8982], ["O", 0.467, 0.387, 0.8678], ["O", 0.2145, 0.1799, 0.6959], ["Ge", 0.1476, 0.1795, 0.6614], ["Al", 0.998, 0.8572, 0.9421], ["O", 0.3008, 0.1618, 0.6473], ["O", 0.2723, 0.9463, 0.8535], ["O", 0.8752, 0.1913, 0.9591], ["O", 0.8643, 0.504, 0.9134], ["O", 0.024, 0.0128, 0.6463], ["O", 0.315, 0.2587, 0.8235], ["O", 0.0184, 0.3824, 0.9138], ["O", 0.3213, 0.0417, 0.7219], ["O", 0.8673, 0.8629, 0.9161], ["Al", 0.01, 0.8185, 0.6689], ["Al", 0.1548, 0.636, 0.6641], ["O", 0.7006, 0.7409, 0.8163], ["O", 0.3159, 0.49, 0.6925], ["Al", 0.1178, 0.9403, 0.8356], ["O", 0.3684, 0.7625, 0.8578], ["O", 0.6982, 0.1951, 0.9179], ["O", 0.5941, 0.4664, 0.8085], ["O", 0.7785, 0.2389, 0.6902], ["Al", 0.8656, 0.3432, 0.9392], ["Ge", 0.4271, 0.3511, 0.9389], ["Al", 0.4701, 0.5314, 0.7121], ["O", 0.8446, 0.7146, 0.6463], ["O", 0.2066, 0.6767, 0.7009], ["O", 0.7489, 0.4626, 0.6989], ["O", 0.1672, 0.3955, 0.7378], ["Al", 0.3325, 0.7072, 0.8937], ["Al", 0.3404, 0.5063, 0.6559], ["O", 0.486, 0.4984, 0.9608], ["O", 0.5904, 0.9685, 0.8157], ["Ge", 0.5426, 0.8432, 0.7319], ["Al", 0.1525, 0.671, 0.9482], ["Al", 0.2473, 0.2108, 0.7889], ["Al", 0.2524, 0.5706, 0.7236], ["Al", 0.8587, 0.98, 0.7574], ["O", 0.4433, 0.5797, 0.8436], ["O", 0.1881, 0.505, 0.8152], ["O", 0.5749, 0.0703, 0.8574], ["Al", 0.6254, 0.41, 0.8429], ["O", 0.6222, 0.6076, 0.9058], ["O", 0.5277, 0.0012, 0.6464], ["O", 0.0124, 0.0065, 0.9623], ["O", 0.2053, 0.3406, 0.6411], ["O", 0.1913, 0.921, 0.6798], ["Al", 0.3657, 0.1957, 0.7406], ["O", 0.4115, 0.2062, 0.7768], ["O", 0.0986, 0.2666, 0.7907], ["O", 0.9442, 0.8761, 0.7533], ["O", 0.8287, 0.714, 0.9589], ["O", 0.0286, 0.1473, 0.9095], ["O", 0.1594, 0.3039, 0.9594], ["Al", 0.2678, 0.0125, 0.8891], ["Al", 0.0138, 0.5234, 0.8955], ["Al", 0.5171, 0.5747, 0.8081], ["O", 0.6164, 0.9197, 0.6993], ["O", 0.749, 0.6256, 0.7442], ["O", 0.5781, 0.3597, 0.924], ["Al", 0.8353, 0.7379, 0.8367], ["O", 0.3672, 0.4451, 0.7831], ["O", 0.6708, 0.3428, 0.8741], ["Al", 0.1082, 0.22, 0.7247], ["O", 0.0402, 0.5141, 0.8601], ["O", 0.9007, 0.2355, 0.8343], ["O", 0.1483, 0.0224, 0.8005], ["O", 0.5167, 0.0162, 0.9608], ["Al", 0.4225, 0.9223, 0.8383], ["O", 0.9606, 0.8937, 0.8578], ["O", 0.0078, 0.7357, 0.7072], ["O", 0.1588, 0.8203, 0.7576], ["O", 0.5018, 0.5442, 0.6428], ["O", 0.2931, 0.6315, 0.6443], ["O", 0.3034, 0.3126, 0.9125], ["O", 0.4764, 0.7086, 0.7971], ["Ge", 0.6727, 0.3097, 0.678], ["Ge", 0.5991, 0.1721, 0.8869], ["Al", 0.0611, 0.3908, 0.8424], ["O", 0.0133, 0.4558, 0.6521], ["Al", 0.0075, 0.1537, 0.9468], ["O", 0.8524, 0.9985, 0.7951], ["Al", 0.1618, 0.3493, 0.9058], ["O", 0.113, 0.8008, 0.961], ["O", 0.0902, 0.7301, 0.644], ["O", 0.4127, 0.8734, 0.7447], ["Al", 0.7121, 0.7384, 0.9339], ["Ge", 0.6686, 0.4526, 0.7317], ["O", 0.0399, 0.2395, 0.6839], ["O", 0.9376, 0.1115, 0.7341], ["Ge", 0.2105, 0.4479, 0.7783], ["O", 0.7139, 0.3128, 0.9637], ["Al", 0.9177, 0.181, 0.7983], ["Al", 0.0563, 0.8647, 0.7805], ["Ge", 0.2857, 0.2785, 0.8579], ["Al", 0.2886, 0.7827, 0.7723], ["Ge", 0.9226, 0.2818, 0.6685], ["Al", 0.0052, 0.9888, 0.8923], ["O", 0.4021, 0.1993, 0.9603], ["O", 0.1895, 0.1034, 0.8709], ["O", 0.987, 0.7766, 0.8141], ["O", 0.1621, 0.3336, 0.8653], ["Al", 0.4939, 0.8539, 0.9468], ["O", 0.6731, 0.872, 0.7573], ["Al", 0.5794, 0.3191, 0.7891], ["Ge", 0.8764, 0.7585, 0.7231], ["O", 0.6797, 0.3531, 0.758]]}, "definitions": "The barrier for holes is the channel's valence edge less the insulator's, and that for electrons is the insulator's conduction edge less the channel's. By our own rule, the glass's valence edge passes over one filled level for every 20 anions, which in oxides usually puts it 0.2 to 0.7 eV under the highest, and with nitrogen can put it further. Its conduction edge passes over up to as many empty levels that are spread over fewer than ten atoms.", "run_times": ["r²SCAN and HSE06 on the channel's crystal (4 atoms): 11 s on 16 vCPUs (Intel Xeon).", "melt, quench and vibrations of the glass with PET-MAD, 6 runs (117 atoms): 2,836 to 7,201 s each on 4 vCPUs (AMD EPYC).", "r²SCAN relaxation of the glass in the DFT code, 6 runs (117 atoms): 116 to 403 s each on 16 vCPUs (AMD EPYC, Intel Xeon).", "levels of the glass in the DFT code, once with HSE06 and twice with dielectric-dependent PBE0, 6 runs (117 atoms): 180 to 620 s each on 16 vCPUs (AMD EPYC, Intel Xeon).", "melt and quench of the insulator on the channel with PET-MAD, 10 runs (307 atoms): 769 to 2,313 s each on 16 vCPUs (AMD EPYC, Intel Xeon).", "r²SCAN relaxation of the stack in the DFT code, 10 runs (397 atoms): 311 to 1,126 s each on 16 vCPUs (AMD EPYC, Intel Xeon)."]}